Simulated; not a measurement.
{"formula": "NaW2O5(AsO4)", "space_group": "P2_12_12_1", "property": "point defect", "of": {"defect": "interstitial H"}, "method": {"name": "r²SCAN supercell at one k-point, searched from several starting structures in PBEsol, corrected for its size, and set against HSE06's band edges", "program": "VASP 6.6.1, with our DFT code for the band edges and the permittivity, and pydefect 0.10.1 for the correction"}, "notes": ["Charges from +1 to −1 were calculated, in a supercell of 104 atoms whose images lie 9.8 Å apart. There, at one mean-value k-point, away from Γ, VASP relaxed eleven defect structures with PBEsol, and then, with r²SCAN, the best at each charge that the defect held. A relaxation stops, often at its first step in the second functional, once it is predicted to gain under 4 meV more in the first or 8 meV in the second, and that gain is counted. One that runs out of steps may have up to 50 meV left. The size correction (after Kumagai and Oba) uses a static permittivity of 14 to 114 by axis.", "Only its likeliest places were calculated, so a lower one may have been missed. Only the nearest neighbours are listed, so longer bonds may be left out. In such a compound of W, HSE06's gap may be too wide as well as too narrow, and the levels' depths err with it. The edges' error also passes into the formation energies of charged states, and of those with a shallow or localised carrier.", "The remaining notes are on the crystal's structure and ground state.", "The gap in r²SCAN is typically 20 to 30% too narrow, by our tests."], "caution": "Some of these results are doubtful; see the notes after them.", "structure": {"cell": {"a": 4.91, "b": 8.693, "c": 16.613}, "sites": [["Na", "4a", 0.18, 0.0179, 0.3908], ["W", "4a", 0.1116, 0.1091, 0.6547], ["W", "4a", 0.1389, 0.6178, 0.4567], ["As", "4a", 0.1308, 0.2292, 0.2293], ["O", "4a", 0.0131, 0.2709, 0.1381], ["O", "4a", 0.048, 0.7514, 0.8991], ["O", "4a", 0.1048, 0.649, 0.7457], ["O", "4a", 0.1048, 0.7521, 0.1965], ["O", "4a", 0.1295, 0.4466, 0.8708], ["O", "4a", 0.1356, 0.9726, 0.0822], ["O", "4a", 0.1542, 0.2028, 0.9781], ["O", "4a", 0.2195, 0.4987, 0.0285], ["O", "4a", 0.2206, 0.0453, 0.2437]], "relaxed_in": "r²SCAN", "starting_structure": "a calculated one from the Materials Project"}, "values": {"host_band_gap_eV": 3.22, "stable_charges": [1, 0], "further_charges_may_be_stable": true, "transition_levels": [{"charges": "+1/0", "above_valence_band_eV": null, "below_conduction_band_eV": null}], "formation_energy_with_fermi_level_at_valence_band_top_eV": {"+1": -2.32, "0": null}, "formation_energy_with_fermi_level_in_mid_gap_eV": -0.71, "growth_for_these_energies": {"favours_the_defect": "most", "chemical_potentials_from_elements_at_0_K_eV": {"H": -0.91}, "in_equilibrium_with": ["solid WO₃ from the Materials Project", "solid As₂O₃ from the Materials Project", "solid Na₂W₄O₁₃ from the Materials Project", "solid NaH₂AsO₄ from OQMD"]}, "unpaired_electrons": {"+1": 0, "0": 1}}, "ground_state": {"method": "r²SCAN", "program": "our DFT code", "energy_above_hull_meV_per_atom": 0, "magnetic_order": "none"}, "notes_on_the_results": {"notes": ["Aligned by the mean electrostatic potential, HSE06's valence-band top lies 0.69 eV below r²SCAN's, and its conduction-band bottom 0.34 eV above r²SCAN's, whose gap is 2.19 eV with the supercell's settings. These values leave out spin–orbit coupling, which narrows the ground state's gap by 0.02 eV. Unless it is said below, a deep level stays put while those edges move, so its depth changes by that edge's shift.", "It isn't known whether the defect can turn negative.", "At a charge of +1, it has 1 O at 1.03 Å. At a charge of 0 the defect has the localised electron. 47% of its orbital is on one W, with 20% in all on three more W nearby. The first W's 6 bonds to O, of 1.75 to 2.16 Å, lengthen by between 0.00 and 0.09 Å.", "From H₂ gas at 1000 K and 1 bar, whatever else that would form, H⁺ costs −2.51 eV with the Fermi level at the valence-band top.", "These further numbers aren't settled. The distortion that traps the electron costs 1.26 eV, so that its light would peak at 1.89 eV.", "At a charge of 0 the electron is loosely trapped. In our tests such ones came out up to 1.1 eV deeper than in HSE06, so that charge's energy and levels aren't settled.", "These numbers aren't settled, and are only for information. With the Fermi level at the valence-band top, the formation energy came out at 0.83 eV at a charge of 0. A localised carrier's energy is from an orbital of the distorted cell without it, and moves with its band edge from r²SCAN to HSE06. Counted from the valence-band top, the runs put the level (+1/0) at 3.15 eV.", "With the Fermi level at the valence-band top, the formation energy is 5.68 eV at a charge of −1. By these runs that charge is never stable, and in a larger cell the defect may not keep it.", "H₂ and O₂ are taken as no richer than at 1000 K and 1 bar, and all else is at 0 K. Steam and hydrogen's other gaseous compounds are counted only as solids at 0 K, so in a crystal that hydrogen reduces easily the true formation energy is higher. With the Fermi level less than 2.32 eV above the valence-band top its energy is below zero, so it would form until it had pushed the Fermi level back."], "on_the_method": {"known_error": "This sort of defect wasn't checked systematically, but donors' levels deeper than 0.1 eV were 0.4 eV from measured ones on average, and anion vacancies' 0.6 eV; formation energies were 0.5 eV off for Schottky and Frenkel pairs, nearly all in halides, and a like calculation of neutral oxygen vacancies was 0.8 eV off."}}, "run_times": {"this_property": ["Our DFT code, r²SCAN single point (52 atoms, 12 k-points): 44 s on 4 vCPUs (AMD EPYC).", "Our DFT code, HSE06 single point (52 atoms, 18 k-points): 5.4 min on 32 vCPUs (AMD EPYC).", "Our DFT code, r²SCAN single point with band energies (52 atoms, 30 k-points, bands at 4 k-points): 25 s on 16 vCPUs (AMD EPYC).", "Our DFT code, r²SCAN DFPT Γ-point phonons, permittivity and Born charges with their ground state (52 atoms, 30 k-points, further k-points of its own for the field's response): 9.4 min on 16 vCPUs (AMD EPYC).", "pydefect, finite-size charge corrections, 15 runs: 2 to 4 s each on 4 vCPUs, summing to 42 s.", "Its runs, timed or not, include those on the perfect crystal, and any on an element, but not those behind its hull of competing phases."]}}